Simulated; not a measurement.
{"formula": "NdB4", "space_group": "P4/mbm", "property": "relaxed structure and ground state", "method": {"name": "LAK", "program": "VASP 6.6.1", "in_general": "The crystal is relaxed with density functional theory in VASP, a plane-wave PAW code, using LAK, a meta-GGA functional, with spin. DFT starts from a learned potential's guess (PET-MAD or PET-OMat) where that lies near the starting structure, and from the starting structure too where the guess goes far. A few collinear magnetic orders are tried wherever a moment survives, and the relaxation keeps the starting symmetry unless such an order lowers it. All this is at 0 K, for perfectly ordered crystals, without zero-point energy, spin–orbit coupling, a Hubbard U or long-range dispersion forces. VASP gives the energies, forces and stresses, and our own optimiser moves the atoms and the cell, with the stress corrected for the finite cutoff.", "caveats": ["Holding 4f in the core can leave false steps in formation energy against La and Lu, which keep it in the valence. We haven't measured them in LAK. A frozen 4f shell overstates the lanthanides' contraction. In our r²SCAN tests against measured cells, insulators' volumes were typically 2% too large with Pr or Nd and 1 to 2% too small with Dy to Tm, against 0.5% too large with Y, La or Lu.", "Our PAW files hold the 4f electrons of Nd in the core, as those of a trivalent ion, so its 4f moments and levels are left out unless a method treats that shell by name."]}, "notes": ["Nd is calculated as trivalent, with its 4f electrons held in the core, so their moment and levels are left out.", "Holding 4f in the core can leave false steps in formation energy against La and Lu, which keep it in the valence. We haven't measured them in LAK. A frozen 4f shell overstates the lanthanides' contraction. In our r²SCAN tests against measured cells, insulators' volumes were typically 2% too large with Pr or Nd and 1 to 2% too small with Dy to Tm, against 0.5% too large with Y, La or Lu."], "values": {"volume_Å3_per_atom": 10.93, "density_g_per_cm3": 5.69, "formation_energy_eV_per_atom": -0.582, "band_gap_eV": 0.0, "magnetic_order_without_4f_moments": "none"}, "structure": {"cell": {"a": 7.265, "c": 4.143}, "sites": [["Nd", "4g", 0.1821, 0.6821, 0], ["B", "4e", 0, 0, 0.2053], ["B", "4h", 0.4116, 0.9116, 0.5], ["B", "8j", 0.0387, 0.1734, 0.5]], "relaxed_in": "LAK", "starting_structure": "a measured one from the Crystallography Open Database", "before_relaxation": {"space_group": "P4/mbm", "cell": {"a": 7.178, "c": 4.1}, "sites": [["Nd", "4g", 0.1831, 0.6831, 0], ["B", "4e", 0, 0, 0.2053], ["B", "4h", 0.4114, 0.9114, 0.5], ["B", "8j", 0.0392, 0.1749, 0.5]]}}, "measured": ["Measured at an unlisted temperature: a = 7.178 Å and c = 4.100 Å (Journal of Alloys and Compounds 316, 4, 2001; COD 1511491). The relaxed volume is 3.5% larger. In the measured cell, the relaxed fractional coordinates put every atom within 0.02 Å of its measured place."], "notes_on_the_results": {"notes": ["Relaxed NdB₄: space group P4/mbm, 20 atoms in the primitive cell, 10.93 Å³ per atom, 5.69 g/cm³", "Neighbours: Nd has 18 B at 2.79 to 3.14 Å and 5 Nd (1 at 3.74 and 4 at 3.76 Å). B1 has 5 B (1 at 1.70 and 4 at 1.78 Å) and 4 Nd at 2.79 Å. B2 has 3 B (2 at 1.77 and 1 at 1.82 Å) and 6 Nd (4 at 2.94 and 2 at 3.14 Å). B3 has 5 B (1 at 1.77, 2 at 1.78 and 2 at 1.83 Å) and 4 Nd (2 at 2.82 and 2 at 2.90 Å).", "Formation energy: −0.582 eV per atom, from double hcp Nd (space group P6_3/mmc, with weak antiferromagnetic 5d moments in LAK) and α-rhombohedral B (space group R-3m).", "Magnetism: no moments survive from a start with parallel spins. Nd's 4f moment is left out, since its 4f electrons are held in the core.", "Band gap (LAK): none, so it is a metal. Its electrons could fill whole bands, but these overlap the next by at least 0.78 eV. The density of states at the Fermi level, averaged over about 0.1 eV, is 0.09 per eV per atom."]}, "run_times": {"this_calculation": ["The learned potential PET-OMat, first guess at the structure, which DFT may not use (20 atoms): 8 s on 4 vCPUs (AMD EPYC).", "VASP, LAK single point, 2 runs (20 atoms): 82 s (24 k-points, spin-polarised, light settings) and 2.6 min (216 k-points) on 4 vCPUs (AMD EPYC).", "The learned potential PET-OMat, finite-difference Hessian to precondition DFT's relaxation, 2 runs (20 atoms): 9 to 10 s each on 4 vCPUs (Intel Xeon).", "VASP, LAK relaxation, 2 runs (20 atoms, 3 steps): 2.9 min (90 k-points) and 4.0 min (216 k-points) on 16 vCPUs (AMD EPYC).", "VASP, LAK single point with band energies (20 atoms, 192 k-points, bands at 282 k-points): 12 min on 16 vCPUs (AMD EPYC).", "Together these used 5.2 vCPU-hours."]}}